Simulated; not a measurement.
{"formula": "PdAu3", "space_group": "Pm-3m", "property": "a structure, formation energy and energy above competing phases from up to four learned potentials", "method": {"name": "a look by learned potentials, starting from the crystal as relaxed in r²SCAN", "program": "UPET 0.3.1; MACE 0.3.16; ASE 3.30", "run_in": "the learned potential PET-MAD", "as_run": ["Learned potentials relaxed the crystal again, with its symmetry kept, so the structure and all values here come from their relaxations and not from DFT's. They give no moments and no gap. This is PET-MAD's structure."], "in_general": "Up to four learned potentials, and not DFT, relax the crystal, its elements and its likeliest competing phases: PET-MAD 1.6 and PET-OMATPES, which learned r²SCAN, and PET-OMat and MACE-MPA-0, which learned PBE. The first that suits it gives the values. None has dispersion or tells magnetic orders apart. For nine in ten dense, nonmagnetic crystals, volume was within 1% of r²SCAN's, and energy above competing phases within 25 meV per atom. ASE relaxes each structure, and our own scripts compare their energies. A gas is taken as a solid, with a fixed correction to r²SCAN's gas in the potentials that learned that functional.", "caveats": ["It usually exists as a random alloy. This is an ordered model of it, of the Cu₃Au type."]}, "notes": ["potential | learned from | space group | volume (Å³ per atom) | formation energy (eV per atom) | height above the lowest mixture (meV per atom) | height above the formula's lowest other listed structure (meV per atom)", "Fixed settings of the potentials' relaxations of a crystal and its competing phases, unless a run says otherwise: BFGS moves the atoms and the cell together, in steps of up to 0.15 Å, until the forces are under 0.003 eV/Å or ten energies in a row lie within 0.04 meV per atom. It stops after 300 steps, or fewer in a cell of over 20 atoms, and has then settled only if its energy moved by under 2 meV per atom in the last fifth of those steps."], "structure": {"cell": {"a": 4.067}, "sites": [["Pd", "1a", 0, 0, 0], ["Au", "3c", 0, 0.5, 0.5]], "relaxed_in": "r²SCAN", "starting_structure": "a calculated one from the Materials Project"}, "values": {"volume_in_a_learned_potential_at_its_own_relaxed_structure_in_Å³_per_atom": 17.08, "formation_energy_in_a_learned_potential_at_its_own_relaxed_structures_in_eV_per_atom": -0.081, "energy_above_competing_phases_in_a_learned_potential_at_its_own_relaxed_structures_in_meV_per_atom": -4}, "notes_on_the_results": {"notes": ["Learned potentials relaxed the crystal again, with its symmetry kept, so the structure and all values here come from their relaxations and not from DFT's. They give no moments and no gap. This is PET-MAD's structure.", "Relaxed PdAu₃: space group Pm-3m, 4 atoms in the primitive cell, 17.08 Å³ per atom, 16.95 g/cm³", "{\"group\": \"Pm-3m\", \"cell\": {\"a\": 4.088}, \"sites\": [[\"Pd\", \"1a\", 0, 0, 0], [\"Au\", \"3c\", 0, 0.5, 0.5]]}", "Neighbours: Pd has 12 Au at 2.89 Å [cuboctahedron]. Au has 4 Pd at 2.89 Å and 8 Au at 2.89 Å [cuboctahedron].", "PET-MAD | r²SCAN | Pm-3m | 17.08 | −0.081 | −4 | 1", "PET-OMATPES | r²SCAN | Pm-3m | 16.87 | −0.087 | 1 | 3", "PET-OMat | PBE | Pm-3m | 17.20 | −0.098 | 0 | 3", "MACE-MPA-0 | PBE | Pm-3m | 17.34 | −0.076 | −1 | 3", "Each potential's energies are on its own scale. It relaxed the elements too, and the listed phases that were likeliest to compete: 16 compounds of other formulas and 2 other structures of this formula. In PET-MAD the energy above these competing phases is −4 meV per atom, which is the height above the mixture. The crystal lies within 5 meV per atom of the lowest other listed structure in that potential, which counts as a tie.", "In each potential, the lowest mixture is 79% Pd₃Au₈ (from Alexandria, space group C2/m) and 21% PdAu₅ (from Alexandria, space group Cmmm), by atoms. In each potential, the formula's lowest other listed structure is PdAu₃ (from the Materials Project, space group I4/mmm).", "Relaxing the crystal took 2 steps in PET-MAD, 2 steps in PET-OMATPES (from PET-MAD's result), 3 steps in PET-OMat and 3 steps in MACE-MPA-0."]}, "run_times": {"this_calculation": ["The learned potentials MACE-MPA-0, PET-MAD, PET-OMat and PET-OMATPES, relaxation in each, 23 runs: from 12 s (4 atoms) to 35 s (28 atoms) on 4 vCPUs (AMD EPYC), summing to 8.9 min."]}}